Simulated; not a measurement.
{"formula": "AuSbAs", "space_group": "P2_13", "property": "Bader charges", "method": {"name": "r²SCAN, with Bader's analysis of the density", "program": "our DFT code", "known_error": "In our tests on over 100 crystals, our DFT code's and VASP's mean charges of an element differed by 0.01 e in the median, and by about 0.3 e at most, in perchlorates, where our DFT code's match a calculation with all the electrons."}, "notes": ["A Bader charge is not an oxidation state: in a salt it's usually smaller, and in an alloy it also counts how the atoms share the space.", "Our own script averages the atoms' charges, and gives any maximum of the density on a bond between two like atoms of a non-metal or metalloid to those atoms.", "Electrons between the atoms, as in an electride, count as an atom's unless the density has a maximum there.", "The values leave out spin–orbit coupling."], "structure": {"cell": {"a": 6.493}, "sites": [["Au", "4a", 0.0105, 0.0105, 0.0105], ["Sb", "4a", 0.3808, 0.3808, 0.3808], ["As", "4a", 0.6179, 0.6179, 0.6179]], "relaxed_in": "r²SCAN", "starting_structure": "a calculated one from the Alexandria database"}, "values": {"mean_charges_e": {"Au": -0.46, "Sb": 0.54, "As": -0.08}, "mean_basin_volumes_Å3": {"Au": 22.4, "Sb": 24.3, "As": 21.7}}, "ground_state": {"method": "r²SCAN", "program": "our DFT code", "energy_above_hull_meV_per_atom": 27, "magnetic_order": "none"}, "run_times": {"this_property": ["Our DFT code, r²SCAN single point with Bader charges (12 atoms, 432 k-points): 29 s on 4 vCPUs (AMD EPYC)."]}}